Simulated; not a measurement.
{"material": "amorphous Be₀.₆Ga₀.₄O₁.₂ on 4H-SiC", "family": "amorphous insulators on GaN and silicon carbide", "design": {"channel": "4H-SiC", "host": "Be", "guest": "Ga", "share": 0.4, "nitrogen": 0}, "what": "one periodic stack of amorphous Be₀.₆Ga₀.₄O₁.₂ and 4H-SiC(0001), with two interfaces", "formula": "Be36Ga24C120H24O84Si120", "method": "Quenched from the melt with the learned potential PET-MAD, and partly relaxed in r²SCAN with the channel's inner planes held. The barriers use this stack's line-up, HSE06 edges for the channel, and dielectric-dependent PBE0 edges for the vibrating glass. The channel is two mirrored halves, whose backs are capped with hydrogen and face each other across a gap.", "check_against_measurements": {"summary": "Barriers for holes were compared with 18 photoemission values from three groups, mostly of simple oxides on GaN. A change of insulator within one group's values was 0.63 eV off, against 1.03 eV for predicting no change, but among the metal oxides alone it was hardly better than predicting no change. Barriers for electrons failed the same check (1.6 eV off, no better than no change), and oxynitrides, the interface's own dipole and the other properties are unchecked.", "properties": {"barrier for holes": {"bar": "missed, with an error in a change of 0.63 eV, where 0.5 was allowed and predicting no change gives 1.03", "least_change_taken_as_resolved": "0.65 eV"}}, "failed": {"barrier for electrons": "an error in a change of 1.63 eV, against a bar of 0.50 and 1.60 for predicting no change"}}, "known_limit": "Against 12 measured cases on GaN and SiC, ten of this method's conduction edges were within about 0.8 eV, as often high as low. MgO's was about 3 eV too low, and that of an oxide of Al and Ti 1.5 eV too high. So a change in the barrier for electrons between insulators was no better than predicting none.", "caveats": ["By our own rule, a cell is partly crystallised if its cations' strongest Bragg peak is over half a perfect crystal's. Glassy ones have 0.15 to 0.4 of it, and some lie between.", "The hybrid's gaps of these glasses can miss those of real films by about 2 eV either way. Silica's is 9.9 eV against a measured 8.9 (Afanas'ev and Stesmans, 2000), and MgO's barriers on GaN are 2.3 eV for holes and 0.1 for electrons, against a measured 1.2 and 2.8 (Supardan and colleagues, 2019)."], "quench_ps": 14.4, "partly_crystallised": false, "strongest_bragg_peak_of_the_cations": 0.153, "barriers_ev": {"electrons": 0.107, "holes": 3.034}, "r2scan_gap_at_one_k_point_ev": 2.284, "largest_force_left_ev_angstrom": 0.132, "structure_from_learned_potential": {"lattice_angstrom": [[9.228, 5.328, 0.0], [-9.228, 5.328, 0.0], [0.0, 0.0, 45.855]], "sites_fractional": [["Si", 0.0095, 0.5077, 0.596], ["Si", 0.1801, 0.8367, 0.5973], ["Si", 0.0043, 0.0023, 0.599], ["Si", 0.1697, 0.3341, 0.5979], ["Si", 0.337, 0.6664, 0.5967], ["Si", 0.3419, 0.1691, 0.5986], ["Si", 0.5069, 0.5095, 0.598], ["Si", 0.6787, 0.8342, 0.5979], ["Si", 0.5111, 0.0075, 0.5986], ["Si", 0.681, 0.3368, 0.5983], ["Si", 0.8376, 0.6633, 0.5968], ["Si", 0.8444, 0.1726, 0.597], ["C", 0.175, 0.6705, 0.5825], ["C", 0.3428, 0.0047, 0.5837], ["C", 0.1734, 0.1677, 0.5849], ["C", 0.3381, 0.5004, 0.5838], ["C", 0.508, 0.8359, 0.5858], ["C", 0.5095, 0.3393, 0.5866], ["C", 0.6738, 0.6687, 0.583], ["C", 0.8392, 0.0033, 0.5837], ["C", 0.6752, 0.1696, 0.5838], ["C", 0.8403, 0.5012, 0.5826], ["C", 0.0073, 0.8342, 0.5857], ["C", 0.0066, 0.3385, 0.5832], ["Si", 0.1679, 0.6673, 0.5421], ["Si", 0.3347, 0.0008, 0.5428], ["Si", 0.1677, 0.1665, 0.5434], ["Si", 0.3339, 0.4997, 0.5427], ["Si", 0.5016, 0.8341, 0.5434], ["Si", 0.5016, 0.3344, 0.5437], ["Si", 0.6676, 0.6669, 0.5424], ["Si", 0.834, 0.0005, 0.5428], ["Si", 0.6678, 0.167, 0.5428], ["Si", 0.834, 0.4997, 0.5422], ["Si", 0.0013, 0.8337, 0.5435], ["Si", 0.0008, 0.3341, 0.5425], ["C", 0.1667, 0.5, 0.5291], ["C", 0.3333, 0.8333, 0.5291], ["C", 0.1667, 1.0, 0.5291], ["C", 0.3333, 0.3333, 0.5291], ["C", 0.5, 0.6667, 0.5291], ["C", 0.5, 0.1667, 0.5291], ["C", 0.6667, 0.5, 0.5291], ["C", 0.8333, 0.8333, 0.5291], ["C", 0.6667, 1.0, 0.5291], ["C", 0.8333, 0.3333, 0.5291], ["C", 0.0, 0.6667, 0.5291], ["C", 0.0, 0.1667, 0.5291], ["Si", 0.1667, 0.5, 0.4878], ["Si", 0.3333, 0.8333, 0.4878], ["Si", 0.1667, 1.0, 0.4878], ["Si", 0.3333, 0.3333, 0.4878], ["Si", 0.5, 0.6667, 0.4878], ["Si", 0.5, 0.1667, 0.4878], ["Si", 0.6667, 0.5, 0.4878], ["Si", 0.8333, 0.8333, 0.4878], ["Si", 0.6667, 1.0, 0.4878], ["Si", 0.8333, 0.3333, 0.4878], ["Si", 0.0, 0.6667, 0.4878], ["Si", 0.0, 0.1667, 0.4878], ["C", 0.1667, 0.6667, 0.4741], ["C", 0.3333, 0.0, 0.4741], ["C", 0.1667, 0.1667, 0.4741], ["C", 0.3333, 0.5, 0.4741], ["C", 0.5, 0.8333, 0.4741], ["C", 0.5, 0.3333, 0.4741], ["C", 0.6667, 0.6667, 0.4741], ["C", 0.8333, 0.0, 0.4741], ["C", 0.6667, 0.1667, 0.4741], ["C", 0.8333, 0.5, 0.4741], ["C", 0.0, 0.8333, 0.4741], ["C", 0.0, 0.3333, 0.4741], ["Si", 0.1667, 0.6667, 0.4329], ["Si", 0.3333, 0.0, 0.4329], ["Si", 0.1667, 0.1667, 0.4329], ["Si", 0.3333, 0.5, 0.4329], ["Si", 0.5, 0.8333, 0.4329], ["Si", 0.5, 0.3333, 0.4329], ["Si", 0.6667, 0.6667, 0.4329], ["Si", 0.8333, 0.0, 0.4329], ["Si", 0.6667, 0.1667, 0.4329], ["Si", 0.8333, 0.5, 0.4329], ["Si", 0.0, 0.8333, 0.4329], ["Si", 0.0, 0.3333, 0.4329], ["C", 1.0, 0.5, 0.4193], ["C", 0.1667, 0.8333, 0.4193], ["C", 0.0, 0.0, 0.4193], ["C", 0.1667, 0.3333, 0.4193], ["C", 0.3333, 0.6667, 0.4193], ["C", 0.3333, 0.1667, 0.4193], ["C", 0.5, 0.5, 0.4193], ["C", 0.6667, 0.8333, 0.4193], ["C", 0.5, 1.0, 0.4193], ["C", 0.6667, 0.3333, 0.4193], ["C", 0.8333, 0.6667, 0.4193], ["C", 0.8333, 0.1667, 0.4193], ["Si", 1.0, 0.5, 0.378], ["Si", 0.1667, 0.8333, 0.378], ["Si", 0.0, 0.0, 0.378], ["Si", 0.1667, 0.3333, 0.378], ["Si", 0.3333, 0.6667, 0.378], ["Si", 0.3333, 0.1667, 0.378], ["Si", 0.5, 0.5, 0.378], ["Si", 0.6667, 0.8333, 0.378], ["Si", 0.5, 1.0, 0.378], ["Si", 0.6667, 0.3333, 0.378], ["Si", 0.8333, 0.6667, 0.378], ["Si", 0.8333, 0.1667, 0.378], ["C", 0.1667, 0.6667, 0.3642], ["C", 0.3333, 0.0, 0.3642], ["C", 0.1667, 0.1667, 0.3642], ["C", 0.3333, 0.5, 0.3642], ["C", 0.5, 0.8333, 0.3642], ["C", 0.5, 0.3333, 0.3642], ["C", 0.6667, 0.6667, 0.3642], ["C", 0.8333, 0.0, 0.3642], ["C", 0.6667, 0.1667, 0.3642], ["C", 0.8333, 0.5, 0.3642], ["C", 0.0, 0.8333, 0.3642], ["C", 0.0, 0.3333, 0.3642], ["H", 0.1667, 0.6667, 0.3409], ["H", 0.3333, 0.0, 0.3409], ["H", 0.1667, 0.1667, 0.3409], ["H", 0.3333, 0.5, 0.3409], ["H", 0.5, 0.8333, 0.3409], ["H", 0.5, 0.3333, 0.3409], ["H", 0.6667, 0.6667, 0.3409], ["H", 0.8333, 0.0, 0.3409], ["H", 0.6667, 0.1667, 0.3409], ["H", 0.8333, 0.5, 0.3409], ["H", 0.0, 0.8333, 0.3409], ["H", 0.0, 0.3333, 0.3409], ["Si", 0.9976, 0.5099, 0.999], ["Si", 0.1643, 0.8377, 0.9993], ["Si", 0.9917, 0.001, 0.0007], ["Si", 0.1632, 0.3358, 0.9994], ["Si", 0.3285, 0.6691, 0.9999], ["Si", 0.3244, 0.1643, 0.9986], ["Si", 0.4989, 0.5044, 0.9992], ["Si", 0.6613, 0.8345, 0.0002], ["Si", 0.4979, 0.0065, 0.9995], ["Si", 0.6667, 0.3355, 0.0009], ["Si", 0.827, 0.6641, 0.9983], ["Si", 0.8305, 0.1711, 0.0009], ["C", 0.164, 0.6704, 0.0137], ["C", 0.3299, 0.0026, 0.0136], ["C", 0.1608, 0.1674, 0.0135], ["C", 0.3306, 0.5016, 0.0133], ["C", 0.4963, 0.8363, 0.0132], ["C", 0.4954, 0.3333, 0.012], ["C", 0.6642, 0.6695, 0.0135], ["C", 0.8276, 0.0018, 0.0141], ["C", 0.6652, 0.1695, 0.0147], ["C", 0.8306, 0.502, 0.0144], ["C", 0.9945, 0.8343, 0.0127], ["C", 0.9979, 0.3398, 0.0125], ["Si", 0.1661, 0.6671, 0.0547], ["Si", 0.3327, 0.0004, 0.0545], ["Si", 0.166, 0.1667, 0.0547], ["Si", 0.3329, 0.5002, 0.0545], ["Si", 0.4993, 0.8338, 0.0546], ["Si", 0.4989, 0.3331, 0.0541], ["Si", 0.6665, 0.6671, 0.0546], ["Si", 0.8322, 1.0, 0.0551], ["Si", 0.6665, 0.1671, 0.0552], ["Si", 0.8332, 0.5005, 0.0549], ["Si", 0.9989, 0.8332, 0.0542], ["Si", 0.9997, 0.335, 0.0544], ["C", 0.1667, 0.5, 0.0685], ["C", 0.3333, 0.8333, 0.0685], ["C", 0.1667, 1.0, 0.0685], ["C", 0.3333, 0.3333, 0.0685], ["C", 0.5, 0.6667, 0.0685], ["C", 0.5, 0.1667, 0.0685], ["C", 0.6667, 0.5, 0.0685], ["C", 0.8333, 0.8333, 0.0685], ["C", 0.6667, 1.0, 0.0685], ["C", 0.8333, 0.3333, 0.0685], ["C", 0.0, 0.6667, 0.0685], ["C", 0.0, 0.1667, 0.0685], ["Si", 0.1667, 0.5, 0.1098], ["Si", 0.3333, 0.8333, 0.1098], ["Si", 0.1667, 1.0, 0.1098], ["Si", 0.3333, 0.3333, 0.1098], ["Si", 0.5, 0.6667, 0.1098], ["Si", 0.5, 0.1667, 0.1098], ["Si", 0.6667, 0.5, 0.1098], ["Si", 0.8333, 0.8333, 0.1098], ["Si", 0.6667, 1.0, 0.1098], ["Si", 0.8333, 0.3333, 0.1098], ["Si", 0.0, 0.6667, 0.1098], ["Si", 0.0, 0.1667, 0.1098], ["C", 0.1667, 0.6667, 0.1236], ["C", 0.3333, 0.0, 0.1236], ["C", 0.1667, 0.1667, 0.1236], ["C", 0.3333, 0.5, 0.1236], ["C", 0.5, 0.8333, 0.1236], ["C", 0.5, 0.3333, 0.1236], ["C", 0.6667, 0.6667, 0.1236], ["C", 0.8333, 0.0, 0.1236], ["C", 0.6667, 0.1667, 0.1236], ["C", 0.8333, 0.5, 0.1236], ["C", 0.0, 0.8333, 0.1236], ["C", 0.0, 0.3333, 0.1236], ["Si", 0.1667, 0.6667, 0.1647], ["Si", 0.3333, 0.0, 0.1647], ["Si", 0.1667, 0.1667, 0.1647], ["Si", 0.3333, 0.5, 0.1647], ["Si", 0.5, 0.8333, 0.1647], ["Si", 0.5, 0.3333, 0.1647], ["Si", 0.6667, 0.6667, 0.1647], ["Si", 0.8333, 0.0, 0.1647], ["Si", 0.6667, 0.1667, 0.1647], ["Si", 0.8333, 0.5, 0.1647], ["Si", 0.0, 0.8333, 0.1647], ["Si", 0.0, 0.3333, 0.1647], ["C", 1.0, 0.5, 0.1783], ["C", 0.1667, 0.8333, 0.1783], ["C", 0.0, 0.0, 0.1783], ["C", 0.1667, 0.3333, 0.1783], ["C", 0.3333, 0.6667, 0.1783], ["C", 0.3333, 0.1667, 0.1783], ["C", 0.5, 0.5, 0.1783], ["C", 0.6667, 0.8333, 0.1783], ["C", 0.5, 1.0, 0.1783], ["C", 0.6667, 0.3333, 0.1783], ["C", 0.8333, 0.6667, 0.1783], ["C", 0.8333, 0.1667, 0.1783], ["Si", 1.0, 0.5, 0.2196], ["Si", 0.1667, 0.8333, 0.2196], ["Si", 0.0, 0.0, 0.2196], ["Si", 0.1667, 0.3333, 0.2196], ["Si", 0.3333, 0.6667, 0.2196], ["Si", 0.3333, 0.1667, 0.2196], ["Si", 0.5, 0.5, 0.2196], ["Si", 0.6667, 0.8333, 0.2196], ["Si", 0.5, 1.0, 0.2196], ["Si", 0.6667, 0.3333, 0.2196], ["Si", 0.8333, 0.6667, 0.2196], ["Si", 0.8333, 0.1667, 0.2196], ["C", 0.1667, 0.6667, 0.2334], ["C", 0.3333, 0.0, 0.2334], ["C", 0.1667, 0.1667, 0.2334], ["C", 0.3333, 0.5, 0.2334], ["C", 0.5, 0.8333, 0.2334], ["C", 0.5, 0.3333, 0.2334], ["C", 0.6667, 0.6667, 0.2334], ["C", 0.8333, 0.0, 0.2334], ["C", 0.6667, 0.1667, 0.2334], ["C", 0.8333, 0.5, 0.2334], ["C", 0.0, 0.8333, 0.2334], ["C", 0.0, 0.3333, 0.2334], ["H", 0.1667, 0.6667, 0.2567], ["H", 0.3333, 0.0, 0.2567], ["H", 0.1667, 0.1667, 0.2567], ["H", 0.3333, 0.5, 0.2567], ["H", 0.5, 0.8333, 0.2567], ["H", 0.5, 0.3333, 0.2567], ["H", 0.6667, 0.6667, 0.2567], ["H", 0.8333, 0.0, 0.2567], ["H", 0.6667, 0.1667, 0.2567], ["H", 0.8333, 0.5, 0.2567], ["H", 0.0, 0.8333, 0.2567], ["H", 0.0, 0.3333, 0.2567], ["O", 0.6334, 0.2353, 0.7799], ["Be", 0.5115, 0.1415, 0.8], ["Be", 0.202, 0.6061, 0.8478], ["O", 0.3026, 0.1526, 0.963], ["Be", 0.806, 0.4973, 0.9499], ["Be", 0.0176, 0.4038, 0.7945], ["Be", 0.9745, 0.5253, 0.9108], ["O", 0.0471, 0.505, 0.7283], ["O", 0.979, 0.3114, 0.8235], ["O", 0.1817, 0.6569, 0.6805], ["O", 0.9936, 0.5365, 0.963], ["O", 0.3838, 0.528, 0.9194], ["Ga", 0.9332, 0.6512, 0.7766], ["O", 0.436, 0.074, 0.737], ["O", 0.6724, 0.9925, 0.7451], ["O", 0.7199, 0.3399, 0.6339], ["Be", 0.6872, 0.6507, 0.6475], ["O", 0.1767, 0.5007, 0.7856], ["Ga", 0.1396, 0.094, 0.9414], ["O", 0.5291, 0.9977, 0.8593], ["Ga", 0.1925, 0.4035, 0.9279], ["Ga", 0.2194, 0.5738, 0.7481], ["Be", 0.4846, 0.092, 0.8791], ["Be", 0.838, 0.95, 0.6489], ["O", 0.5084, 0.3575, 0.9167], ["O", 0.9984, 0.8541, 0.6863], ["Be", 0.4474, 0.0641, 0.7011], ["Be", 0.0193, 0.2879, 0.6514], ["Be", 0.0927, 0.9723, 0.8345], ["Ga", 0.7829, 0.9709, 0.7766], ["Ga", 0.4794, 0.7102, 0.9412], ["O", 0.017, 0.5384, 0.6317], ["O", 0.4585, 0.5681, 0.7852], ["O", 0.6574, 0.1885, 0.9175], ["O", 0.0411, 0.566, 0.8463], ["O", 0.255, 0.4923, 0.8471], ["Be", 0.9273, 0.9434, 0.6978], ["Ga", 0.363, 0.7601, 0.6971], ["O", 0.7023, 0.8206, 0.6334], ["O", 0.6495, 0.6823, 0.734], ["O", 0.7454, 0.5348, 0.7891], ["O", 0.9064, 0.6957, 0.7384], ["Be", 0.1104, 0.7319, 0.8342], ["Ga", 0.1986, 0.3158, 0.7002], ["O", 0.0918, 0.6946, 0.9126], ["O", 0.2585, 0.2914, 0.7991], ["O", 0.4621, 0.6753, 0.6811], ["O", 0.811, 0.4665, 0.9154], ["O", 0.5663, 0.2625, 0.8746], ["Be", 0.0492, 0.4995, 0.6928], ["O", 0.5215, 0.0349, 0.6344], ["O", 0.7566, 0.3538, 0.728], ["Ga", 0.3278, 0.3638, 0.7583], ["Ga", 0.6316, 0.5987, 0.771], ["Be", 0.6106, 0.299, 0.8428], ["O", 0.7664, 0.9265, 0.8655], ["Ga", 0.9285, 0.0197, 0.8913], ["Ga", 0.8797, 0.6609, 0.6974], ["O", 0.087, 0.8494, 0.8532], ["Ga", 0.7036, 0.0284, 0.7018], ["Be", 0.7235, 0.3209, 0.6946], ["Be", 0.4211, 0.6099, 0.6502], ["O", 0.1544, 0.3222, 0.964], ["Be", 0.6487, 0.3391, 0.9056], ["O", 0.6649, 0.8453, 0.9636], ["Be", 0.0964, 0.6955, 0.9476], ["O", 0.3513, 0.1499, 0.6343], ["O", 0.1776, 0.2186, 0.7369], ["O", 0.8137, 0.6348, 0.9636], ["O", 0.8211, 0.977, 0.6816], ["Be", 0.2368, 0.92, 0.7975], ["O", 0.6826, 0.3341, 0.9648], ["O", 0.71, 0.0106, 0.8089], ["O", 0.4888, 0.8194, 0.9105], ["O", 0.962, 0.1918, 0.8724], ["Ga", 0.8487, 0.0854, 0.8363], ["O", 0.853, 0.185, 0.6334], ["O", 0.745, 0.1963, 0.6815], ["Ga", 0.36, 0.2382, 0.8912], ["O", 0.9832, 0.0009, 0.6337], ["O", 0.099, 0.7633, 0.7979], ["O", 0.0209, 0.0716, 0.8312], ["O", 0.5383, 0.2417, 0.6926], ["O", 0.3199, 0.652, 0.6326], ["O", 0.5069, 0.5235, 0.9641], ["O", 0.5066, 0.9504, 0.6962], ["Be", 0.9004, 0.4237, 0.7438], ["O", 0.7912, 0.8009, 0.7775], ["Be", 0.4719, 0.4576, 0.9338], ["O", 0.4107, 0.9659, 0.7968], ["O", 0.3242, 0.6696, 0.9644], ["O", 0.7626, 0.3651, 0.8302], ["Be", 0.3258, 0.2081, 0.8228], ["O", 0.8272, 0.155, 0.9648], ["O", 0.1946, 0.236, 0.9117], ["O", 0.3426, 0.7665, 0.7393], ["O", 0.1589, 0.8346, 0.9641], ["O", 0.313, 0.4894, 0.7301], ["O", 0.3919, 0.4024, 0.6854], ["O", 0.9213, 0.9569, 0.7307], ["Be", 0.5975, 0.1752, 0.9494], ["Ga", 0.38, 0.2318, 0.6727], ["Be", 0.155, 0.983, 0.6828], ["O", 0.283, 0.2473, 0.8545], ["O", 0.1526, 0.3313, 0.6326], ["Be", 0.8108, 0.9967, 0.9528], ["O", 0.8145, 0.04, 0.919], ["O", 0.8816, 0.4991, 0.681], ["O", 0.285, 0.7651, 0.8385], ["O", 0.2035, 0.0404, 0.808], ["Ga", 0.1303, 0.288, 0.8518], ["O", 0.9135, 0.4449, 0.7783], ["Ga", 0.4816, 0.9477, 0.7551], ["Be", 0.1809, 0.6717, 0.6462], ["O", 0.0612, 0.3542, 0.6831], ["O", 0.9843, 0.1076, 0.777], ["O", 0.2174, 0.8361, 0.6325], ["Ga", 0.6193, 0.9287, 0.8858], ["Ga", 0.1423, 0.8682, 0.8928], ["Ga", 0.3125, 0.4889, 0.8097], ["O", 0.9705, 0.0071, 0.9642], ["Be", 0.4254, 0.9052, 0.8333], ["Be", 0.1002, 0.1274, 0.7998], ["Be", 0.3513, 0.9933, 0.6463], ["Be", 0.7493, 0.3839, 0.7953], ["Ga", 0.8456, 0.2326, 0.9261], ["O", 0.7016, 0.6248, 0.6808], ["O", 0.3276, 0.0412, 0.8919], ["O", 0.5107, 0.034, 0.9649], ["Ga", 0.5342, 0.5763, 0.7035], ["O", 0.8122, 0.6265, 0.6322], ["O", 0.476, 0.2232, 0.8224], ["O", 0.1782, 0.1398, 0.6831], ["Ga", 0.5738, 0.2685, 0.7438], ["O", 0.5154, 0.5493, 0.6336], ["O", 0.0203, 0.3984, 0.915], ["O", 0.3083, 0.9968, 0.6796], ["Be", 0.7087, 0.1869, 0.6481], ["Be", 0.8572, 0.5019, 0.646], ["Be", 0.0328, 0.0927, 0.7465], ["O", 0.0409, 0.9548, 0.9089], ["Be", 0.8253, 0.7954, 0.7433], ["Be", 0.9184, 0.4134, 0.8381], ["O", 0.5083, 0.3955, 0.7501]]}, "structure_after_r2scan": {"lattice_angstrom": [[9.228, 5.328, 0.0], [-9.228, 5.328, 0.0], [0.0, 0.0, 45.855]], "sites_fractional": [["Si", 0.0051, 0.5044, 0.596], ["Si", 0.1756, 0.833, 0.5973], ["Si", 0.0004, 0.9987, 0.5992], ["Si", 0.1661, 0.3312, 0.5981], ["Si", 0.3332, 0.6636, 0.5968], ["Si", 0.3376, 0.1653, 0.5985], ["Si", 0.5026, 0.5057, 0.5982], ["Si", 0.6742, 0.8305, 0.5978], ["Si", 0.5071, 0.0038, 0.5986], ["Si", 0.6763, 0.3332, 0.5984], ["Si", 0.8337, 0.66, 0.5971], ["Si", 0.8401, 0.1688, 0.5971], ["C", 0.1713, 0.6674, 0.5825], ["C", 0.3391, 0.0014, 0.5838], ["C", 0.1699, 0.1651, 0.5852], ["C", 0.3345, 0.4978, 0.584], ["C", 0.5044, 0.8329, 0.5859], ["C", 0.5056, 0.3361, 0.5868], ["C", 0.6702, 0.6653, 0.5832], ["C", 0.8358, 0.0002, 0.5838], ["C", 0.6716, 0.1665, 0.5839], ["C", 0.8365, 0.4983, 0.5828], ["C", 0.0037, 0.8313, 0.5859], ["C", 0.003, 0.3355, 0.5835], ["Si", 0.1673, 0.6667, 0.5421], ["Si", 0.3342, 0.0002, 0.5428], ["Si", 0.1671, 0.166, 0.5434], ["Si", 0.3333, 0.4992, 0.5428], ["Si", 0.501, 0.8336, 0.5434], ["Si", 0.5011, 0.3341, 0.5437], ["Si", 0.6671, 0.6664, 0.5425], ["Si", 0.8335, 1.0, 0.5428], ["Si", 0.6674, 0.1665, 0.5428], ["Si", 0.8335, 0.4993, 0.5423], ["Si", 0.0006, 0.833, 0.5435], ["Si", 0.0002, 0.3336, 0.5426], ["C", 0.1667, 0.5, 0.5291], ["C", 0.3333, 0.8333, 0.5291], ["C", 0.1667, 1.0, 0.5291], ["C", 0.3333, 0.3333, 0.5291], ["C", 0.5, 0.6667, 0.5291], ["C", 0.5, 0.1667, 0.5291], ["C", 0.6667, 0.5, 0.5291], ["C", 0.8333, 0.8333, 0.5291], ["C", 0.6667, 1.0, 0.5291], ["C", 0.8333, 0.3333, 0.5291], ["C", 0.0, 0.6667, 0.5291], ["C", 0.0, 0.1667, 0.5291], ["Si", 0.1667, 0.5, 0.4878], ["Si", 0.3333, 0.8333, 0.4878], ["Si", 0.1667, 1.0, 0.4878], ["Si", 0.3333, 0.3333, 0.4878], ["Si", 0.5, 0.6667, 0.4878], ["Si", 0.5, 0.1667, 0.4878], ["Si", 0.6667, 0.5, 0.4878], ["Si", 0.8333, 0.8333, 0.4878], ["Si", 0.6667, 1.0, 0.4878], ["Si", 0.8333, 0.3333, 0.4878], ["Si", 0.0, 0.6667, 0.4878], ["Si", 0.0, 0.1667, 0.4878], ["C", 0.1667, 0.6667, 0.4741], ["C", 0.3333, 0.0, 0.4741], ["C", 0.1667, 0.1667, 0.4741], ["C", 0.3333, 0.5, 0.4741], ["C", 0.5, 0.8333, 0.4741], ["C", 0.5, 0.3333, 0.4741], ["C", 0.6667, 0.6667, 0.4741], ["C", 0.8333, 0.0, 0.4741], ["C", 0.6667, 0.1667, 0.4741], ["C", 0.8333, 0.5, 0.4741], ["C", 0.0, 0.8333, 0.4741], ["C", 0.0, 0.3333, 0.4741], ["Si", 0.1667, 0.6667, 0.4329], ["Si", 0.3333, 0.0, 0.4329], ["Si", 0.1667, 0.1667, 0.4329], ["Si", 0.3333, 0.5, 0.4329], ["Si", 0.5, 0.8333, 0.4329], ["Si", 0.5, 0.3333, 0.4329], ["Si", 0.6667, 0.6667, 0.4329], ["Si", 0.8333, 0.0, 0.4329], ["Si", 0.6667, 0.1667, 0.4329], ["Si", 0.8333, 0.5, 0.4329], ["Si", 0.0, 0.8333, 0.4329], ["Si", 0.0, 0.3333, 0.4329], ["C", 1.0, 0.5, 0.4193], ["C", 0.1667, 0.8333, 0.4193], ["C", 0.0, 0.0, 0.4193], ["C", 0.1667, 0.3333, 0.4193], ["C", 0.3333, 0.6667, 0.4193], ["C", 0.3333, 0.1667, 0.4193], ["C", 0.5, 0.5, 0.4193], ["C", 0.6667, 0.8333, 0.4193], ["C", 0.5, 1.0, 0.4193], ["C", 0.6667, 0.3333, 0.4193], ["C", 0.8333, 0.6667, 0.4193], ["C", 0.8333, 0.1667, 0.4193], ["Si", 1.0, 0.5, 0.378], ["Si", 0.1667, 0.8333, 0.378], ["Si", 0.0, 0.0, 0.378], ["Si", 0.1667, 0.3333, 0.378], ["Si", 0.3333, 0.6667, 0.378], ["Si", 0.3333, 0.1667, 0.378], ["Si", 0.5, 0.5, 0.378], ["Si", 0.6667, 0.8333, 0.378], ["Si", 0.5, 1.0, 0.378], ["Si", 0.6667, 0.3333, 0.378], ["Si", 0.8333, 0.6667, 0.378], ["Si", 0.8333, 0.1667, 0.378], ["C", 0.1667, 0.6667, 0.3642], ["C", 0.3333, 0.0, 0.3642], ["C", 0.1667, 0.1667, 0.3642], ["C", 0.3333, 0.5, 0.3642], ["C", 0.5, 0.8333, 0.3642], ["C", 0.5, 0.3333, 0.3642], ["C", 0.6667, 0.6667, 0.3642], ["C", 0.8333, 0.0, 0.3642], ["C", 0.6667, 0.1667, 0.3642], ["C", 0.8333, 0.5, 0.3642], ["C", 0.0, 0.8333, 0.3642], ["C", 0.0, 0.3333, 0.3642], ["H", 0.1667, 0.6667, 0.3409], ["H", 0.3333, 0.0, 0.3409], ["H", 0.1667, 0.1667, 0.3409], ["H", 0.3333, 0.5, 0.3409], ["H", 0.5, 0.8333, 0.3409], ["H", 0.5, 0.3333, 0.3409], ["H", 0.6667, 0.6667, 0.3409], ["H", 0.8333, 0.0, 0.3409], ["H", 0.6667, 0.1667, 0.3409], ["H", 0.8333, 0.5, 0.3409], ["H", 0.0, 0.8333, 0.3409], ["H", 0.0, 0.3333, 0.3409], ["Si", 0.9964, 0.5068, 0.9996], ["Si", 0.1648, 0.8356, 0.9995], ["Si", 0.993, 0.9988, 0.001], ["Si", 0.1622, 0.3314, 0.0001], ["Si", 0.3263, 0.6629, 0.9998], ["Si", 0.3241, 0.1631, 0.9981], ["Si", 0.499, 0.5007, 0.9994], ["Si", 0.6618, 0.8323, 0.0004], ["Si", 0.4975, 0.0051, 0.9994], ["Si", 0.6661, 0.3335, 0.0012], ["Si", 0.8277, 0.6621, 0.9984], ["Si", 0.8299, 0.169, 0.0015], ["C", 0.1645, 0.6678, 0.0136], ["C", 0.3299, 0.0015, 0.0133], ["C", 0.161, 0.1654, 0.0137], ["C", 0.3299, 0.4982, 0.0132], ["C", 0.4944, 0.8326, 0.0123], ["C", 0.4951, 0.3309, 0.0122], ["C", 0.6643, 0.6674, 0.0133], ["C", 0.8277, 0.9995, 0.0142], ["C", 0.6646, 0.1673, 0.0149], ["C", 0.8302, 0.5001, 0.0146], ["C", 0.9951, 0.8323, 0.0127], ["C", 0.9982, 0.3376, 0.0127], ["Si", 0.1663, 0.6668, 0.0547], ["Si", 0.3327, 0.0005, 0.0544], ["Si", 0.1661, 0.1663, 0.0548], ["Si", 0.3327, 0.4995, 0.0546], ["Si", 0.4986, 0.833, 0.0543], ["Si", 0.4987, 0.3323, 0.0542], ["Si", 0.6667, 0.6668, 0.0546], ["Si", 0.832, 0.9993, 0.0552], ["Si", 0.6663, 0.1668, 0.0553], ["Si", 0.833, 0.5002, 0.0551], ["Si", 0.9988, 0.8328, 0.0543], ["Si", 0.9997, 0.3347, 0.0546], ["C", 0.1667, 0.5, 0.0685], ["C", 0.3333, 0.8333, 0.0685], ["C", 0.1667, 1.0, 0.0685], ["C", 0.3333, 0.3333, 0.0685], ["C", 0.5, 0.6667, 0.0685], ["C", 0.5, 0.1667, 0.0685], ["C", 0.6667, 0.5, 0.0685], ["C", 0.8333, 0.8333, 0.0685], ["C", 0.6667, 1.0, 0.0685], ["C", 0.8333, 0.3333, 0.0685], ["C", 0.0, 0.6667, 0.0685], ["C", 0.0, 0.1667, 0.0685], ["Si", 0.1667, 0.5, 0.1098], ["Si", 0.3333, 0.8333, 0.1098], ["Si", 0.1667, 1.0, 0.1098], ["Si", 0.3333, 0.3333, 0.1098], ["Si", 0.5, 0.6667, 0.1098], ["Si", 0.5, 0.1667, 0.1098], ["Si", 0.6667, 0.5, 0.1098], ["Si", 0.8333, 0.8333, 0.1098], ["Si", 0.6667, 1.0, 0.1098], ["Si", 0.8333, 0.3333, 0.1098], ["Si", 0.0, 0.6667, 0.1098], ["Si", 0.0, 0.1667, 0.1098], ["C", 0.1667, 0.6667, 0.1236], ["C", 0.3333, 0.0, 0.1236], ["C", 0.1667, 0.1667, 0.1236], ["C", 0.3333, 0.5, 0.1236], ["C", 0.5, 0.8333, 0.1236], ["C", 0.5, 0.3333, 0.1236], ["C", 0.6667, 0.6667, 0.1236], ["C", 0.8333, 0.0, 0.1236], ["C", 0.6667, 0.1667, 0.1236], ["C", 0.8333, 0.5, 0.1236], ["C", 0.0, 0.8333, 0.1236], ["C", 0.0, 0.3333, 0.1236], ["Si", 0.1667, 0.6667, 0.1647], ["Si", 0.3333, 0.0, 0.1647], ["Si", 0.1667, 0.1667, 0.1647], ["Si", 0.3333, 0.5, 0.1647], ["Si", 0.5, 0.8333, 0.1647], ["Si", 0.5, 0.3333, 0.1647], ["Si", 0.6667, 0.6667, 0.1647], ["Si", 0.8333, 0.0, 0.1647], ["Si", 0.6667, 0.1667, 0.1647], ["Si", 0.8333, 0.5, 0.1647], ["Si", 0.0, 0.8333, 0.1647], ["Si", 0.0, 0.3333, 0.1647], ["C", 1.0, 0.5, 0.1783], ["C", 0.1667, 0.8333, 0.1783], ["C", 0.0, 0.0, 0.1783], ["C", 0.1667, 0.3333, 0.1783], ["C", 0.3333, 0.6667, 0.1783], ["C", 0.3333, 0.1667, 0.1783], ["C", 0.5, 0.5, 0.1783], ["C", 0.6667, 0.8333, 0.1783], ["C", 0.5, 1.0, 0.1783], ["C", 0.6667, 0.3333, 0.1783], ["C", 0.8333, 0.6667, 0.1783], ["C", 0.8333, 0.1667, 0.1783], ["Si", 1.0, 0.5, 0.2196], ["Si", 0.1667, 0.8333, 0.2196], ["Si", 0.0, 0.0, 0.2196], ["Si", 0.1667, 0.3333, 0.2196], ["Si", 0.3333, 0.6667, 0.2196], ["Si", 0.3333, 0.1667, 0.2196], ["Si", 0.5, 0.5, 0.2196], ["Si", 0.6667, 0.8333, 0.2196], ["Si", 0.5, 1.0, 0.2196], ["Si", 0.6667, 0.3333, 0.2196], ["Si", 0.8333, 0.6667, 0.2196], ["Si", 0.8333, 0.1667, 0.2196], ["C", 0.1667, 0.6667, 0.2334], ["C", 0.3333, 0.0, 0.2334], ["C", 0.1667, 0.1667, 0.2334], ["C", 0.3333, 0.5, 0.2334], ["C", 0.5, 0.8333, 0.2334], ["C", 0.5, 0.3333, 0.2334], ["C", 0.6667, 0.6667, 0.2334], ["C", 0.8333, 0.0, 0.2334], ["C", 0.6667, 0.1667, 0.2334], ["C", 0.8333, 0.5, 0.2334], ["C", 0.0, 0.8333, 0.2334], ["C", 0.0, 0.3333, 0.2334], ["H", 0.1667, 0.6667, 0.2567], ["H", 0.3333, 0.0, 0.2567], ["H", 0.1667, 0.1667, 0.2567], ["H", 0.3333, 0.5, 0.2567], ["H", 0.5, 0.8333, 0.2567], ["H", 0.5, 0.3333, 0.2567], ["H", 0.6667, 0.6667, 0.2567], ["H", 0.8333, 0.0, 0.2567], ["H", 0.6667, 0.1667, 0.2567], ["H", 0.8333, 0.5, 0.2567], ["H", 0.0, 0.8333, 0.2567], ["H", 0.0, 0.3333, 0.2567], ["O", 0.6126, 0.2129, 0.7808], ["Be", 0.4916, 0.1134, 0.8006], ["Be", 0.1739, 0.578, 0.8485], ["O", 0.2988, 0.1544, 0.9625], ["Be", 0.8053, 0.493, 0.95], ["Be", 0.9879, 0.3847, 0.7944], ["Be", 0.9751, 0.5255, 0.9096], ["O", 0.0251, 0.4874, 0.7284], ["O", 0.9393, 0.2916, 0.822], ["O", 0.1656, 0.6426, 0.6807], ["O", 0.9946, 0.5322, 0.9635], ["O", 0.3992, 0.5422, 0.9194], ["Ga", 0.8999, 0.6342, 0.778], ["O", 0.4161, 0.0538, 0.7374], ["O", 0.652, 0.9703, 0.7457], ["O", 0.7131, 0.3335, 0.634], ["Be", 0.681, 0.647, 0.6475], ["O", 0.1501, 0.4766, 0.7872], ["Ga", 0.1392, 0.1213, 0.9415], ["O", 0.4963, 0.9681, 0.856], ["Ga", 0.2147, 0.4583, 0.9355], ["Ga", 0.1928, 0.5477, 0.7496], ["Be", 0.4611, 0.0666, 0.8759], ["Be", 0.8311, 0.9468, 0.6486], ["O", 0.5162, 0.358, 0.9166], ["O", 0.9853, 0.8429, 0.6871], ["Be", 0.4279, 0.0473, 0.7014], ["Be", 0.0111, 0.2784, 0.651], ["Be", 0.0671, 0.942, 0.8347], ["Ga", 0.7611, 0.9451, 0.7783], ["Ga", 0.4938, 0.7242, 0.9411], ["O", 0.0099, 0.5337, 0.6318], ["O", 0.4502, 0.5743, 0.7959], ["O", 0.675, 0.1942, 0.9187], ["O", 0.0144, 0.5423, 0.8486], ["O", 0.2305, 0.4685, 0.8499], ["Be", 0.9001, 0.9176, 0.6985], ["Ga", 0.3444, 0.7409, 0.6976], ["O", 0.6959, 0.8159, 0.6336], ["O", 0.6139, 0.6472, 0.7363], ["O", 0.7132, 0.5101, 0.7896], ["O", 0.879, 0.6716, 0.7388], ["Be", 0.0846, 0.7069, 0.8359], ["Ga", 0.1776, 0.2942, 0.7006], ["O", 0.0857, 0.6929, 0.9136], ["O", 0.2346, 0.2641, 0.7995], ["O", 0.444, 0.6564, 0.682], ["O", 0.8132, 0.4663, 0.9151], ["O", 0.5574, 0.2385, 0.8755], ["Be", 0.0312, 0.4839, 0.6928], ["O", 0.5167, 0.0299, 0.6346], ["O", 0.732, 0.3393, 0.7284], ["Ga", 0.2833, 0.3086, 0.7584], ["Ga", 0.5898, 0.5698, 0.7746], ["Be", 0.5906, 0.2776, 0.8434], ["O", 0.7545, 0.9209, 0.8655], ["Ga", 0.9138, 0.0064, 0.8903], ["Ga", 0.87, 0.6483, 0.6978], ["O", 0.0686, 0.8276, 0.8549], ["Ga", 0.6852, 0.0114, 0.7019], ["Be", 0.6973, 0.2983, 0.6955], ["Be", 0.4105, 0.6006, 0.6501], ["O", 0.1558, 0.3178, 0.9636], ["Be", 0.6547, 0.3306, 0.9064], ["O", 0.6687, 0.8456, 0.9634], ["Be", 0.0836, 0.692, 0.9484], ["O", 0.3459, 0.143, 0.6342], ["O", 0.1472, 0.1693, 0.7349], ["O", 0.8187, 0.6339, 0.9636], ["O", 0.8079, 0.9667, 0.6816], ["Be", 0.2106, 0.8937, 0.7978], ["O", 0.6855, 0.3329, 0.9653], ["O", 0.7008, 0.9966, 0.8105], ["O", 0.493, 0.8342, 0.9115], ["O", 0.9649, 0.1848, 0.8721], ["Ga", 0.8569, 0.0933, 0.8347], ["O", 0.8459, 0.1775, 0.6338], ["O", 0.726, 0.1802, 0.682], ["Ga", 0.372, 0.2292, 0.892], ["O", 0.9767, 0.9953, 0.6339], ["O", 0.0674, 0.7414, 0.7993], ["O", 0.995, 0.034, 0.8313], ["O", 0.5191, 0.2256, 0.6935], ["O", 0.3134, 0.6477, 0.6328], ["O", 0.506, 0.515, 0.9643], ["O", 0.4871, 0.9321, 0.6971], ["Be", 0.8777, 0.4139, 0.7438], ["O", 0.7637, 0.7719, 0.7783], ["Be", 0.4768, 0.458, 0.9335], ["O", 0.3855, 0.9376, 0.7961], ["O", 0.3186, 0.6474, 0.9628], ["O", 0.739, 0.3555, 0.8305], ["Be", 0.3065, 0.1823, 0.8243], ["O", 0.8279, 0.1557, 0.9656], ["O", 0.213, 0.2611, 0.9097], ["O", 0.3231, 0.739, 0.7397], ["O", 0.1616, 0.8306, 0.9645], ["O", 0.2712, 0.4444, 0.7339], ["O", 0.3772, 0.3856, 0.6878], ["O", 0.8823, 0.9217, 0.7312], ["Be", 0.6122, 0.1733, 0.9502], ["Ga", 0.3654, 0.2195, 0.6723], ["Be", 0.1391, 0.9726, 0.6815], ["O", 0.2847, 0.2363, 0.8561], ["O", 0.1481, 0.3283, 0.6329], ["Be", 0.8196, 0.0012, 0.9538], ["O", 0.8386, 0.0502, 0.9212], ["O", 0.8704, 0.4885, 0.6811], ["O", 0.2565, 0.7348, 0.8375], ["O", 0.1864, 0.0169, 0.8092], ["Ga", 0.1611, 0.296, 0.8712], ["O", 0.8891, 0.4319, 0.7781], ["Ga", 0.4603, 0.9236, 0.7542], ["Be", 0.1705, 0.663, 0.6462], ["O", 0.0453, 0.339, 0.6832], ["O", 0.9653, 0.0766, 0.7774], ["O", 0.2111, 0.8301, 0.6326], ["Ga", 0.5904, 0.9009, 0.8798], ["Ga", 0.1312, 0.8639, 0.894], ["Ga", 0.2806, 0.4546, 0.8116], ["O", 0.9739, 0.0094, 0.9648], ["Be", 0.3946, 0.8723, 0.8301], ["Be", 0.0778, 0.0992, 0.8016], ["Be", 0.3438, 0.9852, 0.6462], ["Be", 0.7245, 0.3654, 0.7958], ["Ga", 0.8615, 0.2352, 0.9263], ["O", 0.694, 0.623, 0.6814], ["O", 0.319, 0.0271, 0.8921], ["O", 0.5124, 0.0319, 0.9648], ["Ga", 0.5227, 0.5604, 0.7028], ["O", 0.8051, 0.621, 0.6326], ["O", 0.4544, 0.1902, 0.824], ["O", 0.1643, 0.1297, 0.6806], ["Ga", 0.5512, 0.2495, 0.7455], ["O", 0.5085, 0.5433, 0.6341], ["O", 0.0358, 0.4098, 0.9158], ["O", 0.2934, 0.9857, 0.6793], ["Be", 0.6977, 0.177, 0.648], ["Be", 0.8491, 0.494, 0.6461], ["Be", 0.0022, 0.0534, 0.7467], ["O", 0.0457, 0.969, 0.9083], ["Be", 0.788, 0.7605, 0.7442], ["Be", 0.8918, 0.393, 0.8384], ["O", 0.4721, 0.3625, 0.7553]]}, "definitions": "The barrier for holes is the channel's valence edge less the insulator's, and that for electrons is the insulator's conduction edge less the channel's. By our own rule, the glass's valence edge passes over one filled level for every 20 anions, which in oxides usually puts it 0.2 to 0.7 eV under the highest, and with nitrogen can put it further. Its conduction edge passes over up to as many empty levels that are spread over fewer than ten atoms.", "run_times": ["r²SCAN and HSE06 on the channel's crystal (8 atoms): 8 s on 16 vCPUs (Intel Xeon).", "melt, quench and vibrations of the glass with PET-MAD, 6 runs (132 atoms): 1,342 to 3,944 s each on 4 vCPUs (AMD EPYC, Intel Xeon).", "r²SCAN relaxation of the glass in the DFT code, 6 runs (132 atoms): 163 to 310 s each on 16 vCPUs (AMD EPYC, Intel Xeon).", "levels of the glass in the DFT code, once with HSE06 and twice with dielectric-dependent PBE0, 6 runs (132 atoms): 235 to 368 s each on 16 vCPUs (AMD EPYC).", "melt and quench of the insulator on the channel with PET-MAD, 10 runs (312 atoms): 1,111 to 2,030 s each on 16 vCPUs (AMD EPYC, Intel Xeon).", "r²SCAN relaxation of the stack in the DFT code, 10 runs (408 atoms): 154 to 511 s each on 16 vCPUs (AMD EPYC, Intel Xeon)."]}